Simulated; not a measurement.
{"formula": "Y2(CN2)3", "space_group": "C2/m", "property": "shifts of the vibrations at Γ with pressure", "method": {"name": "harmonic modes at Γ, from force constants by perturbation theory in r²SCAN, in cells with 2% less and more volume, with the shape and atoms relaxed", "program": "The DFT code, with our own scripts for the modes and their slopes", "known_error": "In our tests on 14 insulators without moments, half of 62 measured slopes, all under 10 cm⁻¹ per GPa, were met within 0.4, and nine in ten within 1.1."}, "notes": ["A Grüneisen parameter is −d ln ν/d ln V, and a slope is that times the frequency over the bulk modulus, both at zero pressure and 0 K.", "In our tests, two codes' Grüneisen parameters differed by up to 0.15 for lines above 170 cm⁻¹, and mostly by up to 0.4 for those from 90 to 150, and none under 90 was compared. For a line near 90 cm⁻¹ that pressure softens fast, they were −5.9 and −4.4.", "Polar modes are taken at their transverse frequencies.", "The cell's angles change too, so the axes' changes needn't add up to the volume's.", "The remaining notes are on the crystal's structure and ground state.", "The gap in r²SCAN is typically 20 to 30% too narrow, by our tests."], "structure": {"cell": {"a": 14.299, "b": 3.779, "c": 5.22, "beta": 95.95}, "sites": [["Y", "4i", 0.1342, 0, 0.5704], ["C", "2a", 0, 0, 0], ["C", "4i", 0.3284, 0, 0.9057], ["N", "4i", 0.0118, 0, 0.2354], ["N", "4i", 0.31, 0, 0.6682], ["N", "4i", 0.3434, 0, 0.1377]], "relaxed_in": "r²SCAN", "starting_structure": "a calculated one from the Materials Cloud three-dimensional crystals database, as copied in the data set Massive Atomic Diversity"}, "values": {"highest_mode_slope_cm-1_per_GPa": 6.9, "highest_mode_gruneisen_parameter": 0.32, "least_gruneisen_parameter_of_modes_from_50_cm-1": -0.55, "modes": [{"frequency_cm-1": 110, "symmetry": "Bg", "allowed_in": "Raman", "gruneisen_parameter": 1.1, "slope_cm-1_per_GPa": 1.3, "kinetic_energy_and_motion": "Y 85%"}, {"frequency_cm-1": 123, "symmetry": "Ag", "allowed_in": "Raman", "gruneisen_parameter": 0.8, "slope_cm-1_per_GPa": 1.0, "kinetic_energy_and_motion": "Y 78%, N 15%"}, {"frequency_cm-1": 181, "symmetry": "Au", "allowed_in": "infrared", "gruneisen_parameter": 0.1, "slope_cm-1_per_GPa": 0.2, "kinetic_energy_and_motion": "N 57%, C 26%, Y 17%; shifts CN₂ groups"}, {"frequency_cm-1": 188, "symmetry": "Bg", "allowed_in": "Raman", "gruneisen_parameter": -0.55, "slope_cm-1_per_GPa": -1.1, "kinetic_energy_and_motion": "N 98%; turns CN₂ groups"}, {"frequency_cm-1": 192, "symmetry": "Bu", "allowed_in": "infrared", "gruneisen_parameter": 2.26, "slope_cm-1_per_GPa": 4.5, "kinetic_energy_and_motion": "N 67%, C 26%; shifts CN₂ groups"}, {"frequency_cm-1": 208, "symmetry": "Ag", "allowed_in": "Raman", "gruneisen_parameter": 1.03, "slope_cm-1_per_GPa": 2.2, "kinetic_energy_and_motion": "N 68%, Y 26%"}, {"frequency_cm-1": 220, "symmetry": "Bu", "allowed_in": "infrared", "gruneisen_parameter": 1.77, "slope_cm-1_per_GPa": 4.0, "kinetic_energy_and_motion": "N 54%, Y 27%, C 19%; shifts CN₂ groups"}, {"frequency_cm-1": 242, "symmetry": "Ag", "allowed_in": "Raman", "gruneisen_parameter": 1.93, "slope_cm-1_per_GPa": 4.8, "kinetic_energy_and_motion": "Y 65%, N 34%; stretches Y–N"}, {"frequency_cm-1": 258, "symmetry": "Au", "allowed_in": "infrared", "gruneisen_parameter": 2.71, "slope_cm-1_per_GPa": 7.2, "kinetic_energy_and_motion": "N 49%, C 28%, Y 23%; shifts CN₂ groups"}, {"frequency_cm-1": 267, "symmetry": "Ag", "allowed_in": "Raman", "gruneisen_parameter": 2.05, "slope_cm-1_per_GPa": 5.7, "kinetic_energy_and_motion": "N 57%, C 22%, Y 21%; shifts CN₂ groups"}, {"frequency_cm-1": 279, "symmetry": "Bu", "allowed_in": "infrared", "gruneisen_parameter": 1.65, "slope_cm-1_per_GPa": 4.8, "kinetic_energy_and_motion": "N 46%, Y 38%, C 15%; shifts CN₂ groups"}, {"frequency_cm-1": 288, "symmetry": "Bg", "allowed_in": "Raman", "gruneisen_parameter": 2.07, "slope_cm-1_per_GPa": 6.2, "kinetic_energy_and_motion": "N 62%, C 26%; shifts CN₂ groups"}, {"frequency_cm-1": 308, "symmetry": "Ag", "allowed_in": "Raman", "gruneisen_parameter": 1.29, "slope_cm-1_per_GPa": 4.1, "kinetic_energy_and_motion": "N 65%, C 28%; shifts CN₂ groups"}, {"frequency_cm-1": 316, "symmetry": "Bu", "allowed_in": "infrared", "gruneisen_parameter": 1.74, "slope_cm-1_per_GPa": 5.7, "kinetic_energy_and_motion": "N 85%; turns CN₂ groups"}, {"frequency_cm-1": 319, "symmetry": "Au", "allowed_in": "infrared", "gruneisen_parameter": 1.92, "slope_cm-1_per_GPa": 6.4, "kinetic_energy_and_motion": "N 100%; turns CN₂ groups"}, {"frequency_cm-1": 329, "symmetry": "Bg", "allowed_in": "Raman", "gruneisen_parameter": 1.86, "slope_cm-1_per_GPa": 6.4, "kinetic_energy_and_motion": "N 93%; turns CN₂ groups"}, {"frequency_cm-1": 360, "symmetry": "Ag", "allowed_in": "Raman", "gruneisen_parameter": 1.65, "slope_cm-1_per_GPa": 6.2, "kinetic_energy_and_motion": "N 97%; turns CN₂ groups"}, {"frequency_cm-1": 380, "symmetry": "Bu", "allowed_in": "infrared", "gruneisen_parameter": 1.33, "slope_cm-1_per_GPa": 5.2, "kinetic_energy_and_motion": "N 63%, C 36%; shifts CN₂ groups"}, {"frequency_cm-1": 626, "symmetry": "Au", "allowed_in": "infrared", "gruneisen_parameter": -0.19, "slope_cm-1_per_GPa": -1.2, "kinetic_energy_and_motion": "C 69%, N 31%; bends CN₂ groups"}, {"frequency_cm-1": 635, "symmetry": "Bu", "allowed_in": "infrared", "gruneisen_parameter": -0.19, "slope_cm-1_per_GPa": -1.2, "kinetic_energy_and_motion": "C 66%, N 34%; bends CN₂ groups"}, {"frequency_cm-1": 662, "symmetry": "Ag", "allowed_in": "Raman", "gruneisen_parameter": -0.03, "slope_cm-1_per_GPa": -0.2, "kinetic_energy_and_motion": "C 64%, N 36%; bends CN₂ groups"}, {"frequency_cm-1": 677, "symmetry": "Au", "allowed_in": "infrared", "gruneisen_parameter": -0.14, "slope_cm-1_per_GPa": -1.0, "kinetic_energy_and_motion": "C 65%, N 35%; bends CN₂ groups"}, {"frequency_cm-1": 687, "symmetry": "Bg", "allowed_in": "Raman", "gruneisen_parameter": -0.09, "slope_cm-1_per_GPa": -0.7, "kinetic_energy_and_motion": "C 64%, N 36%; bends CN₂ groups"}, {"frequency_cm-1": 718, "symmetry": "Bu", "allowed_in": "infrared", "gruneisen_parameter": -0.01, "slope_cm-1_per_GPa": 0.0, "kinetic_energy_and_motion": "C 60%, N 40%; bends CN₂ groups"}, {"frequency_cm-1": 1327, "symmetry": "Bu", "allowed_in": "infrared", "gruneisen_parameter": 0.28, "slope_cm-1_per_GPa": 3.8, "kinetic_energy_and_motion": "N 99%; stretches C–N symmetrically"}, {"frequency_cm-1": 1336, "symmetry": "Ag", "allowed_in": "Raman", "gruneisen_parameter": 0.29, "slope_cm-1_per_GPa": 4.0, "kinetic_energy_and_motion": "N 99%; stretches C–N symmetrically"}, {"frequency_cm-1": 1357, "symmetry": "Ag", "allowed_in": "Raman", "gruneisen_parameter": 0.26, "slope_cm-1_per_GPa": 3.7, "kinetic_energy_and_motion": "N 100%; stretches C–N symmetrically"}, {"frequency_cm-1": 2038, "symmetry": "Bu", "allowed_in": "infrared", "gruneisen_parameter": 0.29, "slope_cm-1_per_GPa": 6.2, "kinetic_energy_and_motion": "C 72%, N 28%; stretches C–N antisymmetrically"}, {"frequency_cm-1": 2074, "symmetry": "Ag", "allowed_in": "Raman", "gruneisen_parameter": 0.33, "slope_cm-1_per_GPa": 7.0, "kinetic_energy_and_motion": "C 71%, N 29%; stretches C–N antisymmetrically"}, {"frequency_cm-1": 2103, "symmetry": "Bu", "allowed_in": "infrared", "gruneisen_parameter": 0.32, "slope_cm-1_per_GPa": 6.9, "kinetic_energy_and_motion": "C 72%, N 28%; stretches C–N antisymmetrically"}], "bulk_modulus_GPa": 96, "percent_change_of_axes_for_1_percent_of_volume": {"a": 0.43, "b": 0.49, "c": 0.11}}, "ground_state": {"method": "r²SCAN", "program": "dft", "energy_above_hull_meV_per_atom": 0, "magnetic_order": "none"}, "notes_on_the_results": {"notes": ["A separate calculation of its harmonic spectrum, by frozen waves, found no imaginary mode at its own wavevectors."]}, "run_times": {"this_property": ["r²SCAN relaxation in a fixed cell, 7 runs (11 atoms, 288 k-points): from 8 s (2 steps) to 12 s (5 steps) on 16 vCPUs (AMD EPYC), summing to 70 s.", "r²SCAN DFPT Γ-point phonons with their ground state, 3 runs (11 atoms, 135 k-points): 15 to 17 s each on 16 vCPUs (AMD EPYC), summing to 48 s.", "Together these used 31 vCPU-minutes."]}}